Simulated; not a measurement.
{"formula": "LaFeCoB2", "space_group": "I-4m2", "property": "Mössbauer parameters", "of": {"nucleus": "57Fe"}, "method": {"name": "r²SCAN", "program": "dft", "known_error": "In our tests its isomer shifts missed 37 measured ones by 0.07 mm/s on average, and its splittings were typically a quarter off, but far more in FeSi, FeP and FeSe and where d orbitals are nearly degenerate."}, "notes": ["The parameters are for atoms at rest. Velocities are for the γ ray of 14.41 keV. The splitting has the sign of eQVzz, for the excited level's tabulated quadrupole moment Q of +160 mb (Stone, IAEA, INDC(NDS)-0833, 2021).", "The isomer shift is against α-iron, at room temperature, from the density at the nucleus by a straight line that is fitted to the measured shifts of 37 sites.", "The remaining notes are on the crystal's structure and ground state.", "r²SCAN puts the magnetic metals Cr, Fe and Co too low in energy beside many of their compounds, so one that has been made can seem unstable, most of all where that element is among its competing phases."], "values": {"sites": {"Fe": {"isomer_shift_mm_per_s": -0.18, "quadrupole_splitting_mm_per_s": 0.94, "Vzz_1e21_V_per_m2": 5.63, "asymmetry": 0, "Vzz_axis": "along c"}}}, "structure": {"cell": {"a": 3.652, "c": 10.043}, "sites": [["La", "2a", 0, 0, 0], ["Fe", "2c", 0, 0.5, 0.25], ["Co", "2d", 0, 0.5, 0.75], ["B", "4e", 0, 0, 0.324]], "relaxed_in": "r²SCAN", "starting_structure": "a calculated one from the Open Quantum Materials Database"}, "ground_state": {"method": "r²SCAN", "program": "dft", "energy_above_hull_meV_per_atom": 67, "magnetic_order": "none"}, "notes_on_the_results": {"notes": ["By Löwdin's projections, Fe's d orbitals hold 6.91 electrons, and dxy + dx²−y² − (dxz + dyz)/2 − dz² is −0.15, with z along the axis of Vzz. These counts move charge from anions to cations, so they compare only between sites with like neighbours, and to about 0.03 electron. A positive imbalance makes Vzz more positive, but uneven p orbitals, which aren't counted, often outweigh it."]}, "run_times": {"this_property": ["r²SCAN single point with electric field gradients, 2 runs (5 atoms): 23 s (3,087 k-points) and 43 s (6,561 k-points) on 4 vCPUs (AMD EPYC).", "r²SCAN single point (5 atoms, 1,600 k-points): 19 s on 4 vCPUs (AMD EPYC).", "Together these used 5.7 vCPU-minutes."]}}